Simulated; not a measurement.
{"formula": "Ni9CuSn2", "space_group": "P4/mmm", "property": "electric field gradients and quadrupole couplings", "method": {"name": "r²SCAN", "program": "our DFT code", "known_error": "In our tests on 74 crystals, none a known magnet or with a U, 83 quadrupole couplings lay typically 10% from the measured ones, but small ones can be far off, and in four salts with nearly degenerate d orbitals Fe's Mössbauer splittings were mostly 1.6 to 3 times too large."}, "notes": ["The gradients are for atoms at rest. Vzz is the tensor's principal value of largest size. A coupling is the size of eQVzz/h, for the isotope's tabulated quadrupole moment Q (Stone, IAEA, INDC(NDS)-0833, 2021). A site's number counts its element's sites in the structure's order.", "Spin–orbit coupling is left out, which can move the gradients at and beside Sn. In our tests it moved some heavy elements' by next to nothing, and Bi's in Bi₂Se₃ by over half.", "The gradient at Ni1, Ni2, Ni3 and Ni4 is less sure than the known error says. In our repeats of gradients over 0.3 × 10²¹ V/m² that passed our other checks, our DFT code's and VASP's sizes differed by over a quarter at 17 of 48 sites of Ni and 12 of 44 of Ir, against 4% of all others.", "The gradients are those of the magnetic state, whose order, uneven filling of the orbitals or slight distortion can give a site a gradient or an asymmetry that the structure's symmetry forbids. Where it makes a site's atoms differ, the largest is given. An NQR line leaves out the hyperfine field of that order, which would split it.", "The remaining notes are on the crystal's structure and ground state.", "r²SCAN can give a metal moments that are too large, or that the real one lacks, and can choose the wrong order."], "caution": "Some of these results are doubtful; see the notes after them.", "values": {"sites": {"Ni1": {"Vzz_1e21_V_per_m2": 1.1, "asymmetry": 0.0, "isotope": "61Ni", "quadrupole_coupling_size_MHz": 4.31, "highest_NQR_line_MHz": 2.15}, "Ni2": {"Vzz_1e21_V_per_m2": -3.5, "asymmetry": 0.03, "isotope": "61Ni", "quadrupole_coupling_size_MHz": 13.7, "highest_NQR_line_MHz": 6.86}, "Ni3": {"Vzz_1e21_V_per_m2": -3.28, "asymmetry": 0.0, "isotope": "61Ni", "quadrupole_coupling_size_MHz": 12.8, "highest_NQR_line_MHz": 6.41}, "Ni4": {"Vzz_1e21_V_per_m2": 0.34, "asymmetry": 0.29, "isotope": "61Ni", "quadrupole_coupling_size_MHz": 1.34, "highest_NQR_line_MHz": 0.68}, "Cu": {"Vzz_1e21_V_per_m2": 0.45, "asymmetry": 0.0, "Vzz_axis": "along c", "isotope": "63Cu", "quadrupole_coupling_size_MHz": 2.38, "highest_NQR_line_MHz": 1.19}, "Sn": {"Vzz_1e21_V_per_m2": 0.0}}}, "structure": {"cell": {"a": 3.654, "c": 10.75}, "sites": [["Ni", "1a", 0, 0, 0], ["Ni", "2e", 0, 0.5, 0.5], ["Ni", "2g", 0, 0, 0.3289], ["Ni", "4i", 0, 0.5, 0.1528], ["Cu", "1c", 0.5, 0.5, 0], ["Sn", "2h", 0.5, 0.5, 0.3248]], "relaxed_in": "r²SCAN", "starting_structure": "a calculated one from the Alexandria database"}, "ground_state": {"method": "r²SCAN", "program": "our DFT code", "energy_above_hull_meV_per_atom": 45, "magnetic_order": "ferromagnetic", "kind_of_order_is_decided_in_this_method": false}, "notes_on_the_results": {"notes": ["By Löwdin's projections, Cu's d orbitals hold 9.74 electrons, and dxy + dx²−y² − (dxz + dyz)/2 − dz² is 0.00, with z along the axis of Vzz. These counts move charge from anions to cations, so they compare only between sites with like neighbours, and to about 0.03 electron. A positive imbalance makes Vzz more positive, but uneven p orbitals, which aren't counted, often outweigh it.", "At Sn, Vzz is under 0.005 in size, and is counted as zero.", "At Ni1, Ni2, Ni3 and Ni4, a coarser mesh of k-points may change the gradient by up to a quarter, or by 0.04 × 10²¹ V/m² where it is small.", "The remaining notes are on the crystal's structure and ground state.", "The magnetic order is undecided, since the lowest states are too close to rank with confidence."]}, "run_times": {"this_property": ["Our DFT code, r²SCAN single point with electric field gradients, 2 runs (12 atoms, spin-polarised): 51 s (1,296 k-points) and 82 s (588 k-points) on 16 vCPUs.", "Our DFT code, r²SCAN single point (12 atoms, 784 k-points, spin-polarised): 90 s on 16 vCPUs (Intel Xeon).", "Together these used 59 vCPU-minutes."]}}